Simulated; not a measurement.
{"formula": "Ba2Au5Ge", "space_group": "Imm2", "property": "orbital make-up of the electronic states", "method": {"name": "r²SCAN, with Löwdin's projections of the states", "program": "our DFT code", "known_error": "In our tests on 61 crystals, our DFT code and VASP agreed within 0.05 eV on a centre and 1 point on a share nine times in ten, but another choice of orbitals often changes a share by 10 to 60% of itself, and typically moves a centre by 0.1 eV, or by 0.3 for an early metal's d and 0.7 for a metal's p."}, "notes": ["Our DFT code projects the states on free atoms' orbitals, made orthogonal by Löwdin's method, and our own script averages over energy, so counts and shares are approximate.", "A shell's centre is the mean energy of the middle 80% of its filled states, over all its element's atoms, and its marks are the means around their 10% and 90% points. Its count includes its share of the bonds, so a formally empty shell has one too.", "Energies are from the Fermi level, and states are counted down to −12 eV, or −17 for Ba 5p, Ge 4s and Ge 4p. A shell may have gaps between its marks, so its centre is a mean and needn't be a level. Weight in a distant band can pull a mark far out, and the centre too.", "Densities of states are of both spins, and are converged to about 5%, except beside narrow peaks and in dips. Those at the Fermi level are averaged over about 0.1 eV, so beside a steep edge they take in its tail.", "The empty d shell of Ba is projected on for the shares, and not for the counts.", "The d shell of Ba is wide enough to take in part of the neighbours' states, so its weight at the Fermi level can be too high.", "These states are calculated without spin–orbit coupling, which would split Au 5d and Ba 5p."], "caution": "Some of these results are doubtful; see the notes after them.", "structure": {"cell": {"a": 6.565, "b": 6.945, "c": 9.641}, "sites": [["Ba", "2a", 0, 0, 0], ["Ba", "2a", 0, 0, 0.4402], ["Au", "2b", 0, 0.5, 0.5898], ["Au", "8e", 0.2203, 0.216, 0.7208], ["Ge", "2b", 0, 0.5, 0.3229]], "relaxed_in": "r²SCAN", "starting_structure": "a calculated one from the Alexandria database"}, "values": {"filled_shells": {"Ba 5p": {"electrons_per_atom": 6.0, "centre_eV": -14.2, "lower_mark_eV": -14.3, "upper_mark_eV": -14.0}, "Au 5d": {"electrons_per_atom": 9.8, "centre_eV": -4.65, "lower_mark_eV": -6.0, "upper_mark_eV": -3.4}, "Ge 4s": {"electrons_per_atom": 1.7, "centre_eV": -9.0, "lower_mark_eV": -10.3, "upper_mark_eV": -2.4}, "Ge 4p": {"electrons_per_atom": 3.4, "centre_eV": -3.51, "lower_mark_eV": -6.6, "upper_mark_eV": -0.6}}, "states_at_the_fermi_level_per_eV_per_atom": 0.34, "mean_states_per_eV_per_atom_in_ranges_from_the_fermi_level": {"−1.5 to 0 eV": 0.26, "−0.3 to 0 eV": 0.29, "0 to 0.3 eV": 0.33, "0 to 1.5 eV": 0.52}, "shares_at_the_fermi_level_percent": {"Ba 5d": 27, "Ge 4p": 17, "Au 5d": 11, "Ge 4s": 3, "the rest": 42}, "states_at_the_fermi_level_per_eV_per_atom_of_its_element": {"Ba 5d": 0.37, "Au 5d": 0.06, "Ge 4s": 0.069, "Ge 4p": 0.47}}, "ground_state": {"method": "r²SCAN", "program": "our DFT code", "energy_above_hull_meV_per_atom": 80, "magnetic_order": "none"}, "notes_on_the_results": {"notes": ["Within 1.5 eV of the Fermi level the density of states, per eV and atom and averaged over about 0.1 eV, is highest (0.76) at +1.10 eV. Within 1.5 eV of the Fermi level it is lowest (0.13) at −1.30 eV.", "The rest of the states lies in shells that aren't named, such as most elements' outer s, or in no orbital, as between the atoms. At the Fermi level it is so large that the named shells are a poor description. Most metals' empty p shells aren't projected on, so their neighbours' counts and shares take in part of that weight."]}, "run_times": {"this_property": ["Our DFT code, r²SCAN single point with density of states, 2 runs (8 atoms, 8×8×8 k-mesh, 14×14×14 k-mesh for the density of states): 55 to 76 s each on 16 vCPUs (AMD EPYC).", "Of these, the runs added for the analysis of the shells (methods run: r²SCAN) used 15 vCPU-minutes.", "Of these, the runs added for the analysis of the Fermi level (methods run: r²SCAN) used 20 vCPU-minutes.", "A calculation may also rest on runs that weren't added for it."]}}